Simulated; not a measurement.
{"formula": "Y2Pt5Ga4", "space_group": "Fmmm", "property": "optical response and colour of a metal", "method": {"name": "r²SCAN", "program": "dft", "known_error": "In our tests on 21 metals, its reflectance near 633 nm missed the measured one by 4 percentage points in the median, but by 19 to 28 in copper, TiN and AuAl₂, and in an earlier test by 38 in VN."}, "notes": ["The spectrum is that of independent particles, without local fields or spin–orbit coupling. The free electrons' damping isn't calculated, but taken as 0.1 eV. The transitions between bands are smeared by 0.1 eV, and their lifetimes, which would smooth peaks and dips, are left out.", "A reflectance is a flat surface's at normal incidence, and the colour is that of its mirror reflection in daylight. They and ε are means over polarisations. The film is free-standing and has that mean ε, and the sunlight is AM1.5G. The sphere is far smaller than the wavelength, and a value for a range is a mean over photon energy.", "The lowest plasmon is taken as the first energy at which ε₁ rises through zero with an ε₂ under 2, or under 5 if that zero is sharp. The strongest peak of energy loss can lie far higher. Over 8 eV ε₁ often grazes zero, so the plasmon can be many eV wide, and another zero could have counted. Its energy hasn't been tested against measurement."], "values": {"unscreened_plasma_energy_of_free_electrons_eV": 4.12, "least_unscreened_plasma_energy_over_polarisations_eV": 2.49, "polarisation_of_plasmon_and_onset": "along c", "lowest_plasmon_eV": 13.7, "interband_onset_eV": null, "reflectance_percent": {"450 nm": 45, "550 nm": 49, "633 nm": 53, "650 nm": 54}, "permittivity_at_633_nm": {"ε1": -1.6, "ε2": 12}, "interband_ε2": {"0.5 eV": 67, "0.75 eV": 53, "1 eV": 33, "1.25 eV": 21, "1.5 eV": 16, "2 eV": 12, "3 eV": 9.8, "5 eV": 8.1}, "plasmonic_quality_−ε1/ε2_at_633_nm": 0.13, "colour_CIELAB": {"L*": 76, "a*": 1, "b*": 6, "C*": 6}, "sunlight_absorbed_by_an_opaque_piece_percent": 42, "daylight_through_a_10_nm_film_percent": 35, "width_of_hyperbolic_range_eV": 0.0, "absorption_of_a_small_sphere_in_water_um2_per_um3": {"400 to 700 nm": 20, "700 to 1350 nm": 5.5}, "mean_interband_ε2_from_800_to_2500_nm": 36}, "structure": {"cell": {"a": 5.568, "b": 9.423, "c": 15.458}, "sites": [["Y", "8i", 0, 0, 0.3755], ["Pt", "4a", 0, 0, 0], ["Pt", "8e", 0.25, 0.25, 0], ["Pt", "8f", 0.25, 0.25, 0.25], ["Ga", "16m", 0, 0.1555, 0.1309]], "relaxed_in": "r²SCAN", "starting_structure": "a guess, made by putting other elements into a known structure and scaling its cell"}, "ground_state": {"method": "r²SCAN", "program": "dft", "energy_above_hull_meV_per_atom": 110, "magnetic_order": "none"}, "notes_on_the_results": {"notes": ["The free electrons' plasma energy is 4.12 eV (2.7 along a, 2.5 along b and 6.1 along c). The plasmon is given for light polarised along c, where the crystal conducts best. That polarisation's ε₁ first rises through zero at 3.07 eV, but with an ε₂ of 7.4 that is too damped to count as a plasmon. The lowest zero that is sharp, or has little loss, is the plasmon at 13.70 eV.", "For light polarised along c, the ε₂ of the transitions between bands is already over 1 at 0.3 eV, the lowest energy that is looked at, so no onset is given. A clear window, in which it stays under 1 just above the plasmon, is looked for only where the plasmon lies under 5 eV.", "At 633 nm, by axis, ε is 5.4 + 13i along a, 2.3 + 15i along b and −13 + 10i along c. Depending on the polarisation, it reflects 41% along a, 46% along b and 73% along c, a contrast of 33 points by the unrounded values.", "The absorption of a small sphere of it in water has no strong, clear peak between 0.5 and 5 eV, but rises to 52 μm² per μm³ by 5 eV. The sphere's plasmon needs ε₁ near −3.5 and a small ε₂.", "From 0.38 eV to 3.07 eV, ε₁ is negative for one polarisation and positive for another, and that is the widest of several such stretches. But to count as hyperbolic it has to be larger in size than ε₂ in both, and no such range is 0.05 eV wide. Within that stretch it comes nearest at 2.08 eV, where ε is 6.2 + 13i along a, 2.0 + 14i along b and −10 + 8.9i along c."]}, "run_times": {"this_property": ["r²SCAN single point with independent-particle optics (11 atoms, 300 k-points, 150-point k-mesh for the optics, 179 bands, k·p interpolation between the k-points): 2.4 min on 4 vCPUs (AMD EPYC)."]}}